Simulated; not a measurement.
{"formula": "Sr6Sb2O11", "space_group": "P1", "property": "Mössbauer parameters", "of": {"nucleus": "121Sb"}, "method": {"name": "r²SCAN", "program": "dft", "known_error": "In our tests its isomer shifts missed 16 measured ones by 0.5 mm/s on average, and its quadrupole couplings missed 83 measured ones of various elements, three of them Sb's, by 10% in the median."}, "notes": ["The parameters are for atoms at rest. Velocities are for the γ ray of 37.13 keV. The coupling is eQVzz, for the ground level's tabulated quadrupole moment Q of −543 mb (Stone, IAEA, INDC(NDS)-0833, 2021). A site's number counts its element's sites in the structure's order.", "The isomer shift is against InSb, from the density at the nucleus by a straight line that is fitted to the measured shifts of 16 sites. In our tests that line put InSb itself at +0.47 mm/s, and not at zero. How well it ranks similar crystals hasn't been tested.", "Spin–orbit coupling is left out, which can move the gradients at and beside Sb. In our tests it moved some heavy elements' by next to nothing, and Bi's in Bi₂Se₃ by over half.", "Where the asymmetry is near 1, the signs and Vzz's axis say little.", "The remaining notes are on the crystal's structure and ground state.", "The gap in r²SCAN is typically 20 to 30% too narrow, by our tests."], "structure": {"cell": {"a": 5.948, "b": 5.956, "c": 19.38, "alpha": 90.85, "beta": 97.53, "gamma": 119.75}, "sites": [["Sr", "1a", 0, 0, 0], ["Sr", "1a", 0.0392, 0.9558, 0.1911], ["Sr", "1a", 0.1369, 0.519, 0.6911], ["Sr", "1a", 0.1825, 0.049, 0.374], ["Sr", "1a", 0.2415, 0.5969, 0.8732], ["Sr", "1a", 0.4626, 0.6796, 0.2881], ["Sr", "1a", 0.5185, 0.2337, 0.7873], ["Sr", "1a", 0.5602, 0.7243, 0.4702], ["Sr", "1a", 0.6227, 0.3133, 0.97], ["Sr", "1a", 0.7038, 0.2698, 0.1612], ["Sr", "1a", 0.7927, 0.8704, 0.6611], ["Sr", "1a", 0.905, 0.4214, 0.4997], ["Sb", "1a", 0.2708, 0.6344, 0.0805], ["Sb", "1a", 0.3496, 0.0704, 0.5805], ["Sb", "1a", 0.8173, 0.3566, 0.3305], ["Sb", "1a", 0.881, 0.9134, 0.8306], ["O", "1a", -0.0014, 0.629, 0.2664], ["O", "1a", 0.0463, 0.7874, 0.7669], ["O", "1a", 0.0827, 0.2792, 0.1107], ["O", "1a", 0.1583, 0.4793, 0.3929], ["O", "1a", 0.2342, 0.1501, 0.8846], ["O", "1a", 0.2932, 0.2042, 0.6628], ["O", "1a", 0.3262, 0.4988, 0.9984], ["O", "1a", 0.3493, 0.7383, 0.581], ["O", "1a", 0.405, 0.2559, 0.4988], ["O", "1a", 0.4121, 0.9901, 0.0505], ["O", "1a", 0.4697, 0.236, 0.2685], ["O", "1a", 0.5325, 0.676, 0.7736], ["O", "1a", 0.5325, 0.769, 0.1625], ["O", "1a", 0.6381, 0.0723, 0.3927], ["O", "1a", 0.709, 0.0308, 0.8947], ["O", "1a", 0.7338, 0.239, 0.61], ["O", "1a", 0.7629, 0.6032, 0.3874], ["O", "1a", 0.8433, 0.6369, 0.8935], ["O", "1a", 0.8846, 0.1182, 0.2757], ["O", "1a", 0.9206, 0.1954, 0.77], ["O", "1a", 0.9388, 0.6348, 0.0804], ["O", "1a", 0.9659, 0.8546, 0.5501]], "relaxed_in": "r²SCAN", "starting_structure": "a guess, made by putting other elements into another crystal's structure, and relaxing or resizing it with learned potentials"}, "values": {"sites": {"Sb1": {"isomer_shift_mm_per_s": 7.01, "quadrupole_coupling_mm_per_s": -2.07, "Vzz_1e21_V_per_m2": 4.71, "asymmetry": 0.65, "Vzz_axis": "along a (towards a neighbouring O)"}, "Sb2": {"isomer_shift_mm_per_s": 7.1, "quadrupole_coupling_mm_per_s": -2.18, "Vzz_1e21_V_per_m2": 4.97, "asymmetry": 0.61, "Vzz_axis": "along b (towards a neighbouring O)"}, "Sb3": {"isomer_shift_mm_per_s": 7.98, "quadrupole_coupling_mm_per_s": 0.75, "Vzz_1e21_V_per_m2": -1.71, "asymmetry": 0.6, "Vzz_axis": "at 16° to its shortest bond (to O)"}, "Sb4": {"isomer_shift_mm_per_s": 7.97, "quadrupole_coupling_mm_per_s": 1.02, "Vzz_1e21_V_per_m2": -2.33, "asymmetry": 0.91, "Vzz_axis": "at 17° to its shortest bond (to O)"}}, "mean_isomer_shift_mm_per_s": 7.52}, "ground_state": {"method": "r²SCAN", "program": "dft", "energy_above_hull_meV_per_atom": 0, "magnetic_order": "none"}, "notes_on_the_results": {"notes": ["By Löwdin's projections, Sb1's valence shell holds 0.98 s and 1.82 p electrons, of which the p orbital along the axis of Vzz holds 0.60 electrons, and the two across it 0.61 each on average; Sb2's valence shell holds 0.98 s and 1.82 p electrons, of which the p orbital along the axis of Vzz holds 0.61 electrons, and the two across it 0.61 each on average; Sb4's valence shell holds 0.94 s and 1.81 p electrons, of which the p orbital along the axis of Vzz holds 0.60 electrons, and the two across it 0.60 each on average. These counts move charge from anions to cations, so they compare only between sites with like neighbours, and to about 0.03 electron. In our tests an imbalance of under 0.2 electron followed the gradient poorly. In a few test crystals an s electron was worth about −19 mm/s of shift, and a p electron +1."]}, "run_times": {"this_property": ["r²SCAN single point with electric field gradients (38 atoms, 84 k-points): 47 s on 16 vCPUs (AMD EPYC).", "r²SCAN single point (38 atoms, 84 k-points): 83 s on 16 vCPUs (AMD EPYC).", "Together these used 35 vCPU-minutes."]}}